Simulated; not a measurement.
{"formula": "RbLuP2O7", "space_group": "P2_1/c", "property": "elastic stiffness", "method": {"name": "r²SCAN, from the stresses under strains of about 1% with the atoms relaxed, at 0 K", "program": "dft", "known_error": "In our tests of r²SCAN on semiconductors and insulators without moments, the bulk modulus was typically 6% from the measured one (167 crystals), and the shear modulus 4%, mostly too high (57)."}, "notes": ["The constants are the independent ones, in Voigt's notation, with x along a and y in the plane of a and b.", "The first three moduli are a polycrystal's, as Hill's means of Reuss's and Voigt's bounds, and they give the sound speeds and the Debye temperature. The hydrostatic bulk modulus is a single crystal's, in the limit of zero pressure. The minimum conductivity is Cahill's estimate of what vibrations alone would carry in the same solid fully disordered, at high temperature, and isn't the crystal's.", "An elastically stable crystal can still have unstable vibrations.", "The remaining notes are on the crystal's structure and ground state.", "The gap in r²SCAN is typically 20 to 30% too narrow, by our tests."], "values": {"bulk_modulus_GPa": 39.3, "shear_modulus_GPa": 28.0, "young_modulus_GPa": 67.8, "poisson_ratio": 0.21, "elastically_stable": true, "elastic_constants_GPa": {"C11": 53.2, "C12": 23.3, "C13": 19.5, "C22": 90.8, "C23": 18.5, "C33": 106, "C44": 18.6, "C55": 20.1, "C66": 54.6, "C15": 7.5, "C25": 6.6, "C35": -4.1, "C46": -1.6}, "density_g_per_cm3": 4.17, "hydrostatic_bulk_modulus_GPa": 37.3, "bulk_modulus_bounds_GPa": [37.3, 41.3], "shear_modulus_bounds_GPa": [24.7, 31.2], "universal_anisotropy_index": 1.4, "bulk_over_shear_modulus": 1.41, "young_moduli_along_x_y_z_GPa": [42.8, 78.7, 94.3], "linear_compressibilities_along_x_y_z_per_TPa": [14.9, 6.59, 5.31], "longitudinal_sound_speed_km_per_s": 4.28, "transverse_sound_speed_km_per_s": 2.59, "mean_sound_speed_km_per_s": 2.86, "debye_temperature_K": 340, "minimum_lattice_thermal_conductivity_W_per_m_K": 0.84}, "structure": {"cell": {"a": 7.693, "b": 10.798, "c": 8.637, "beta": 105.54}, "sites": [["Rb", "4e", 0.1868, 0.1792, 0.0594], ["Lu", "4e", 0.2345, 0.5977, 0.2542], ["P", "4e", 0.1305, 0.5997, 0.8199], ["P", "4e", 0.4361, 0.6371, 0.6878], ["O", "4e", 0.0075, 0.5015, 0.7205], ["O", "4e", 0.0777, 0.7285, 0.7514], ["O", "4e", 0.1421, 0.5917, 0.9961], ["O", "4e", 0.3301, 0.569, 0.803], ["O", "4e", 0.3287, 0.6094, 0.5172], ["O", "4e", 0.3779, 0.0786, 0.7681], ["O", "4e", 0.4485, 0.7263, 0.2314]], "relaxed_in": "r²SCAN", "starting_structure": "a calculated one from the Materials Project"}, "ground_state": {"method": "r²SCAN", "program": "dft", "energy_above_hull_meV_per_atom": 0, "magnetic_order": "none"}, "run_times": {"this_property": ["r²SCAN relaxation in a fixed cell for the elastic constants, 9 runs (44 atoms, 36 k-points): from 30 s (3 steps) to 3.7 min (7 steps) on 16 vCPUs (Intel Xeon), summing to 16 min."]}}